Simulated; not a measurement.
{"material": "amorphous SiO₂/largely crystalline HfO₂ with an oxide layer of 50% Al and 50% Ga", "family": "dipole layers between amorphous silica and largely crystalline hafnia", "design": {"dopant": "Ga", "codopant": "Al", "share": 50}, "added_cations_1e14_per_cm2": {"Al": 3.63, "Ga": 3.63}, "method": "Learned potentials made this structure. NEP89 quenched the two films, and PET-MAD relaxed them, and then, with every mass set to 25 u, melted the middle of the stack at 5000 K, held it at 3200 K for 4.5 ps, cooled it to 1400 K in 9 ps and then to 100 K, and relaxed it. r²SCAN at 500 eV (PAW, Γ point, dipole correction) then relaxed it for up to 12 steps, towards 0.12 eV/Å. Atoms tagged 0 stayed where the potentials put them, and those tagged 2 moved as one body. The undoped stacks' and crystalline oxides' values were calculated beforehand in the DFT code, with the same PAW files. A threshold shift is the vacuum step of a blank, which is the same stack with a layer of HfO₂, less this stack's.", "check_against_measurements": "This method missed its check: for six elements, differences between mean shifts were 0.32 V off, where 0.25 was allowed and predicting no change gives 0.44. That supports a large change's direction, and not its size. The other quantities are unchecked. Measured with Al alone, in other stacks: +40 mV for each 10¹⁴/cm² (Suarez-Segovia et al., IEEE Electron Device Letters), and +0.12 V for 0.56 nm of its oxide (Zheng et al., IEEE Transactions on Electron Devices, 2022). No measured shift was compared for Ga.", "limits": "There is no silicon channel, gate metal or fixed charge, and the layer was put at the interface by hand. The potentials have no explicit long-range electrostatics. PET-MAD's energies favour large dipoles more than r²SCAN's do, so it probably exaggerates differences between layers. The slab's free faces can set its gap. The melt's height is fixed by an assumed volume for each oxide, which the added thickness mostly repeats.", "note": "This is one small glass. Its step scatters from glass to glass by 0.6 to 1.2 V, depending on the layer, so only the mean of many is a prediction. A state's shares are as the DFT code divides it among the atoms, and another division would give other shares.", "zero_of_the_shifts": "The blank only adds HfO₂ to HfO₂, which should shift nothing, yet its vacuum step lies 0.26 ± 0.05 V from that of the stack with no layer, for an unknown cause. So the zero of these shifts is unsure by about that much, and those from the blank were mostly more negative than the measured ones.", "threshold_shift_of_all_cells_V": {"mean": 0.173, "standard_error": 0.076, "cells": 128, "mean_from_the_stack_with_no_layer": 0.437}, "r2SCAN": {"vacuum_step_hafnia_less_silica_eV": -1.423, "slab_gap_eV": 4.203, "highest_filled_state_shares": {"O": 0.94, "Si": 0.01, "Hf": 0.01, "Al": 0.01, "Ga": 0.02}, "lowest_empty_state_shares": {"O": 0.46, "Si": 0.0, "Hf": 0.52, "Al": 0.0, "Ga": 0.01}, "threshold_shift_V": 0.969, "largest_force_left_eV_per_angstrom": 0.088, "dopants": {"Al": {"effective_coordination_number": 3.9, "oxygen_bond_angstrom": 1.762, "share_of_its_oxygens_on_Si": 0.5, "share_of_its_oxygens_on_Hf": 0.5}, "Ga": {"effective_coordination_number": 4.12, "oxygen_bond_angstrom": 1.871, "share_of_its_oxygens_on_Si": 0.56, "share_of_its_oxygens_on_Hf": 0.5}}, "Si_O_Si_bridges": 39, "oxygens_on_one_Si": 18, "O_O_bonds": 0}, "structure_from_the_learned_potentials": {"cell_angstrom": [10.5, 10.5, 29.0], "elements": "O O Si Si Si O O O Si O O Si O O Si O Si O Si Si O O O O O Si O Si O O O O Si O Si Si O O Si O O O O Si O O O O O O Si O O Si O O O O O O Si O Si O Si Si O O O Si Si O O O O O O O Hf O O Hf O Hf O Hf Hf O Hf O Hf Hf O O Hf O O O Hf O O O O O O Hf O O Hf O O Hf O O Hf O Hf O Hf O Hf Hf Hf O Hf O Hf O O O Hf O O O O O O O O O Hf O O Hf Al Ga Ga Al Al O O O Al O Ga O O O Ga O O O O O", "tags": "11100011100110011011101000011110000000100010011110101111001111101011100022111121112122111221121122212221122111211111211112212211121212112211111211111111111111111111", "positions_angstrom": [[6.65, 10.419, 11.038], [10.001, 0.991, 10.364], [1.52, 9.156, 12.63], [5.177, 0.056, 7.027], [10.236, 8.836, 7.413], [8.065, 0.122, 8.726], [3.331, 6.311, 14.595], [3.293, 0.926, 10.764], [6.803, 3.285, 10.917], [1.141, 4.42, 7.806], [4.697, 5.555, 5.846], [2.058, 6.485, 13.658], [1.147, 1.673, 12.281], [2.021, 5.082, 5.441], [1.091, 3.98, 6.24], [1.039, 9.524, 11.136], [7.682, 9.899, 12.207], [6.965, 6.523, 6.989], [10.105, 9.839, 10.442], [4.598, 4.09, 9.374], [1.054, 6.145, 9.69], [5.476, 10.496, 8.59], [8.2, 6.753, 9.474], [4.266, 1.364, 6.628], [8.49, 2.088, 6.997], [3.159, 6.142, 5.972], [2.283, 10.496, 5.656], [6.701, 0.538, 9.561], [2.743, 10.194, 13.003], [1.611, 2.687, 9.954], [5.321, 3.968, 10.801], [9.384, 10.019, 6.617], [2.674, 8.983, 6.17], [4.204, 9.258, 6.747], [2.622, 1.268, 6.64], [8.585, 3.684, 6.653], [8.774, 4.814, 7.834], [2.877, 6.382, 7.559], [2.841, 1.765, 9.449], [6.706, 0.15, 6.42], [2.934, 7.616, 5.288], [1.292, 8.655, 7.001], [3.874, 1.01, 15.123], [8.154, 0.487, 7.148], [1.854, 2.555, 6.061], [8.896, 9.223, 11.315], [3.257, 4.942, 9.588], [7.009, 6.533, 12.021], [4.474, 6.085, 16.969], [9.471, 7.399, 7.22], [4.575, 6.871, 15.532], [7.084, 4.106, 6.062], [9.488, 6.035, 11.888], [0.385, 2.21, 10.886], [6.781, 2.152, 9.731], [0.668, 6.718, 14.486], [10.009, 3.853, 5.807], [5.543, 4.683, 8.21], [8.422, 0.512, 13.125], [1.66, 5.111, 12.743], [8.063, 6.013, 10.944], [3.298, 2.457, 13.048], [2.781, 1.133, 12.289], [2.164, 1.002, 8.2], [3.745, 2.6, 15.281], [2.068, 5.464, 8.622], [10.224, 3.587, 11.297], [4.062, 2.633, 8.91], [7.156, 2.685, 12.341], [8.352, 6.4, 7.852], [6.032, 5.204, 6.736], [10.206, 9.215, 8.993], [9.36, 3.29, 22.067], [1.854, 10.15, 21.449], [9.83, 1.694, 20.158], [3.851, 2.809, 16.964], [6.851, 8.96, 13.187], [1.921, 1.654, 19.981], [3.296, 8.551, 21.897], [7.158, 4.272, 17.02], [7.616, 4.518, 20.027], [5.514, 7.342, 19.687], [9.938, 8.634, 23.712], [5.826, 3.741, 20.689], [1.884, 1.555, 23.374], [3.065, 1.514, 21.711], [8.305, 2.278, 13.915], [5.033, 5.7, 20.89], [8.472, 5.279, 18.36], [4.114, 3.332, 21.863], [8.671, 1.371, 21.863], [8.467, 8.501, 17.8], [7.106, 6.904, 18.331], [6.795, 4.706, 22.608], [5.844, 0.071, 20.854], [1.618, 3.24, 17.945], [9.751, 6.984, 21.826], [7.197, 7.697, 23.639], [5.922, 6.57, 22.687], [4.747, 8.453, 15.514], [9.865, 10.125, 21.572], [1.489, 3.506, 21.574], [1.965, 8.602, 23.527], [6.788, 1.937, 21.154], [2.213, 9.097, 15.771], [0.611, 6.877, 23.287], [1.708, 6.766, 21.588], [3.531, 7.802, 19.944], [3.312, 4.702, 17.945], [2.429, 4.983, 19.843], [1.877, 4.981, 23.597], [0.532, 3.29, 19.698], [9.172, 9.785, 19.058], [6.671, 1.303, 18.301], [3.174, 1.424, 18.286], [4.747, 3.76, 14.804], [8.704, 5.194, 21.828], [5.981, 6.339, 14.796], [1.075, 6.63, 19.36], [9.695, 6.865, 18.396], [0.449, 10.446, 19.756], [3.008, 5.127, 21.888], [0.496, 3.339, 23.268], [4.258, 10.396, 17.437], [8.367, 8.493, 22.234], [9.88, 1.374, 23.555], [0.248, 3.346, 16.305], [4.768, 3.872, 19.069], [1.782, 6.031, 17.668], [7.364, 10.287, 22.231], [9.497, 5.393, 14.118], [9.901, 5.164, 23.608], [1.388, 0.446, 17.88], [5.381, 8.342, 21.45], [7.382, 6.986, 21.14], [1.132, 8.644, 18.967], [3.926, 6.717, 22.949], [4.292, 10.474, 22.135], [9.487, 3.368, 18.093], [6.135, 9.324, 19.265], [7.811, 2.332, 17.124], [9.772, 5.036, 16.112], [4.365, 1.171, 19.934], [0.672, 10.224, 23.161], [3.758, 9.87, 15.734], [6.33, 4.441, 15.302], [1.614, 3.3, 13.394], [10.119, 8.199, 14.758], [7.004, 7.307, 13.594], [10.145, 5.079, 20.058], [2.115, 3.172, 15.206], [6.953, 2.176, 15.349], [6.009, 10.284, 17.742], [7.81, 4.435, 14.189], [0.473, 5.261, 11.115], [9.45, 1.906, 15.92], [7.193, 9.537, 16.748], [2.205, 7.675, 12.595], [1.161, 9.202, 17.159], [7.816, 4.473, 10.518], [0.282, 9.277, 13.622], [9.999, 8.741, 16.418], [10.311, 3.443, 14.04], [8.633, 7.242, 14.41]]}, "structure_after_r2SCAN": {"cell_angstrom": [10.5, 10.5, 29.0], "elements": "O O Si Si Si O O O Si O O Si O O Si O Si O Si Si O O O O O Si O Si O O O O Si O Si Si O O Si O O O O Si O O O O O O Si O O Si O O O O O O Si O Si O Si Si O O O Si Si O O O O O O O Hf O O Hf O Hf O Hf Hf O Hf O Hf Hf O O Hf O O O Hf O O O O O O Hf O O Hf O O Hf O O Hf O Hf O Hf O Hf Hf Hf O Hf O Hf O O O Hf O O O O O O O O O Hf O O Hf Al Ga Ga Al Al O O O Al O Ga O O O Ga O O O O O", "tags": "11100011100110011011101000011110000000100010011110101111001111101011100022111121112122111221121122212221122111211111211112212211121212112211111211111111111111111111", "positions_angstrom": [[6.622, 10.46, 11.025], [9.957, 1.013, 10.346], [1.465, 9.19, 12.619], [5.177, 0.056, 7.027], [10.236, 8.836, 7.413], [8.065, 0.122, 8.726], [3.231, 6.308, 14.594], [3.272, 0.94, 10.758], [6.79, 3.293, 10.878], [1.141, 4.42, 7.806], [4.697, 5.555, 5.846], [1.978, 6.518, 13.642], [1.104, 1.69, 12.253], [2.021, 5.082, 5.441], [1.091, 3.98, 6.24], [1.002, 9.563, 11.124], [7.636, 9.91, 12.186], [6.965, 6.523, 6.989], [10.067, 9.862, 10.428], [4.586, 4.097, 9.365], [1.044, 6.164, 9.668], [5.476, 10.496, 8.59], [8.179, 6.769, 9.458], [4.266, 1.364, 6.628], [8.49, 2.088, 6.997], [3.159, 6.142, 5.972], [2.283, 10.496, 5.656], [6.697, 0.555, 9.543], [2.681, 10.229, 12.999], [1.586, 2.692, 9.934], [5.307, 3.967, 10.791], [9.384, 10.019, 6.617], [2.674, 8.983, 6.17], [4.204, 9.258, 6.747], [2.622, 1.268, 6.64], [8.585, 3.684, 6.653], [8.774, 4.814, 7.834], [2.877, 6.382, 7.559], [2.826, 1.778, 9.444], [6.706, 0.15, 6.42], [2.934, 7.616, 5.288], [1.292, 8.655, 7.001], [3.832, 1.037, 15.05], [8.154, 0.487, 7.148], [1.854, 2.555, 6.061], [8.852, 9.24, 11.29], [3.245, 4.943, 9.597], [6.966, 6.546, 11.985], [4.389, 6.154, 16.956], [9.471, 7.399, 7.22], [4.489, 6.895, 15.492], [7.084, 4.106, 6.062], [9.455, 6.06, 11.856], [0.351, 2.228, 10.856], [6.778, 2.171, 9.681], [0.581, 6.754, 14.454], [10.009, 3.853, 5.807], [5.543, 4.683, 8.21], [8.377, 0.507, 13.123], [1.582, 5.147, 12.73], [8.03, 6.029, 10.922], [3.246, 2.504, 13.008], [2.742, 1.161, 12.271], [2.164, 1.002, 8.2], [3.67, 2.622, 15.227], [2.068, 5.464, 8.622], [10.204, 3.611, 11.274], [4.042, 2.646, 8.894], [7.141, 2.675, 12.291], [8.352, 6.4, 7.852], [6.032, 5.204, 6.736], [10.206, 9.215, 8.993], [9.223, 3.305, 21.988], [1.717, 10.165, 21.369], [9.7, 1.706, 20.084], [3.752, 2.811, 16.908], [6.79, 8.965, 13.144], [1.786, 1.674, 19.908], [3.16, 8.566, 21.818], [7.074, 4.31, 16.946], [7.491, 4.52, 19.953], [5.387, 7.357, 19.608], [9.802, 8.649, 23.632], [5.7, 3.751, 20.622], [1.748, 1.57, 23.294], [2.929, 1.529, 21.631], [8.249, 2.278, 13.883], [4.908, 5.721, 20.815], [8.362, 5.297, 18.296], [3.977, 3.347, 21.784], [8.534, 1.386, 21.783], [8.356, 8.509, 17.718], [7.006, 6.926, 18.274], [6.658, 4.721, 22.528], [5.702, 0.081, 20.786], [1.509, 3.264, 17.875], [9.614, 6.999, 21.747], [7.06, 7.712, 23.559], [5.785, 6.585, 22.607], [4.642, 8.477, 15.42], [9.728, 10.14, 21.492], [1.352, 3.521, 21.494], [1.829, 8.617, 23.448], [6.651, 1.949, 21.082], [2.112, 9.146, 15.7], [0.474, 6.892, 23.208], [1.571, 6.781, 21.509], [3.389, 7.815, 19.879], [3.202, 4.727, 17.863], [2.306, 5.005, 19.757], [1.74, 4.996, 23.517], [0.396, 3.302, 19.619], [9.025, 9.769, 19.014], [6.54, 1.323, 18.21], [3.049, 1.443, 18.219], [4.644, 3.818, 14.785], [8.567, 5.209, 21.749], [5.889, 6.355, 14.752], [0.968, 6.65, 19.27], [9.594, 6.875, 18.294], [0.314, 10.453, 19.687], [2.871, 5.142, 21.808], [0.36, 3.354, 23.188], [4.127, 10.415, 17.365], [8.23, 8.508, 22.154], [9.744, 1.388, 23.476], [0.156, 3.319, 16.243], [4.64, 3.902, 19.004], [1.692, 6.07, 17.589], [7.227, 10.302, 22.152], [9.438, 5.399, 14.064], [9.764, 5.179, 23.529], [1.24, 0.489, 17.8], [5.244, 8.357, 21.37], [7.244, 7.007, 21.062], [1.013, 8.674, 18.891], [3.79, 6.732, 22.869], [4.155, 10.49, 22.056], [9.374, 3.37, 18.024], [5.967, 9.344, 19.187], [7.695, 2.353, 17.056], [9.716, 5.021, 16.043], [4.235, 1.196, 19.865], [0.536, 10.238, 23.082], [3.661, 9.899, 15.65], [6.26, 4.456, 15.219], [1.547, 3.325, 13.344], [10.02, 8.221, 14.703], [6.927, 7.314, 13.558], [10.023, 5.1, 19.977], [2.031, 3.17, 15.156], [6.845, 2.23, 15.28], [5.884, 10.301, 17.666], [7.74, 4.468, 14.117], [0.435, 5.286, 11.079], [9.33, 1.9, 15.859], [7.063, 9.538, 16.684], [2.153, 7.712, 12.59], [1.051, 9.25, 17.081], [7.8, 4.487, 10.496], [0.205, 9.298, 13.58], [9.888, 8.789, 16.352], [10.237, 3.442, 13.991], [8.549, 7.244, 14.378]]}, "run_times": ["melt and quench of 2 cells with the learned potential PET-MAD, 64 runs (164 atoms): 2,013 to 5,082 s each on 4 vCPUs (AMD EPYC, Intel Xeon).", "r²SCAN relaxation, 128 runs (164 atoms): 107 to 628 s each on 16 vCPUs (AMD EPYC, Intel Xeon).", "HSE06 single point, 4 runs (164 atoms): 346 to 918 s each on 16 vCPUs (AMD EPYC, Intel Xeon)."]}